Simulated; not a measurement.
{"formula": "Mo2MnFe3", "space_group": "P6_3/mmc", "property": "orbital make-up of the electronic states", "method": {"name": "r²SCAN, with Löwdin's projections of the states", "program": "our DFT code", "known_error": "In our tests on 61 crystals, our DFT code and VASP agreed within 0.05 eV on a centre and 1 point on a share nine times in ten, but another choice of orbitals often changes a share by 10 to 60% of itself, and typically moves a centre by 0.1 eV, or by 0.3 for an early metal's d and 0.7 for a metal's p."}, "notes": ["Our DFT code projects the states on free atoms' orbitals, made orthogonal by Löwdin's method, and our own script averages over energy, so counts and shares are approximate.", "A shell's centre is the mean energy of the middle 80% of its filled states, over all its element's atoms, and its marks are the means around their 10% and 90% points. Its count includes its share of the bonds, so a formally empty shell has one too.", "Energies are from the Fermi level, and states are counted down to −12 eV, or −17 for Mo 4d. A shell may have gaps between its marks, so its centre is a mean and needn't be a level. Weight in a distant band can pull a mark far out, and the centre too.", "Densities of states are of both spins, and are converged to about 5%, except beside narrow peaks and in dips. Those at the Fermi level are averaged over about 0.1 eV, so beside a steep edge they take in its tail.", "The rest of the states lies in shells that aren't named, such as most elements' outer s, or in no orbital, as between the atoms. Most metals' empty p shells aren't projected on, so their neighbours' counts and shares take in part of that weight.", "The remaining notes are on the crystal's structure and ground state.", "r²SCAN puts the magnetic metals Cr, Fe and Co too low in energy beside many of their compounds, so one that has been made can seem unstable, most of all where that element is among its competing phases.", "A non-collinear magnetic order, of which none was calculated, may be lower.", "r²SCAN can give a metal moments that are too large, or that the real one lacks, and can choose the wrong order."], "caution": "The crystal's structure or ground state is in some doubt; see the notes after the results.", "values": {"filled_shells": {"Mo 4d": {"electrons_per_atom": 5.4, "centre_eV": -2.4, "lower_mark_eV": -4.8, "upper_mark_eV": -0.5}, "Mn 3d": {"electrons_per_atom": 5.7, "centre_eV": -2.75, "lower_mark_eV": -4.6, "upper_mark_eV": -0.7}, "Fe 3d": {"electrons_per_atom": 6.7, "centre_eV": -2.84, "lower_mark_eV": -4.8, "upper_mark_eV": -0.9}}, "states_at_the_fermi_level_per_eV_per_atom": 0.81, "mean_states_per_eV_per_atom_in_ranges_from_the_fermi_level": {"−1.5 to 0 eV": 1.04, "−0.3 to 0 eV": 0.86, "0 to 0.3 eV": 0.82, "0 to 1.5 eV": 0.99}, "shares_at_the_fermi_level_percent": {"Fe 3d": 41, "Mo 4d": 36, "Mn 3d": 12, "the rest": 11}, "states_at_the_fermi_level_per_eV_per_atom_of_its_element": {"Mo 4d": 0.88, "Mn 3d": 0.57, "Fe 3d": 0.66}}, "structure": {"cell": {"a": 4.749, "c": 7.993}, "sites": [["Mo", "4f", "1/3", "2/3", 0.0619], ["Mn", "2a", 0, 0, 0], ["Fe", "6h", 0.8296, 0.6592, 0.25]], "relaxed_in": "r²SCAN", "starting_structure": "a calculated one from the Open Quantum Materials Database"}, "ground_state": {"method": "r²SCAN", "program": "our DFT code", "energy_above_hull_meV_per_atom": 144, "magnetic_order": "ferrimagnetic", "kind_of_order_is_decided_in_this_method": false}, "notes_on_the_results": {"notes": ["Within 1.5 eV of the Fermi level the density of states, per eV and atom and averaged over about 0.1 eV, is highest (1.51) at −1.45 eV. Within 1.5 eV of the Fermi level it is lowest (0.78) at −0.10 eV.", "The remaining notes are on the crystal's structure and ground state.", "The magnetic order is undecided, since the lowest states are too close to rank with confidence.", "In its magnetic order, a distortion shifts atoms by up to 0.06 Å, which is averaged out in the structure that is given."]}, "run_times": {"this_property": ["Our DFT code, r²SCAN single point with density of states (12 atoms, 405 k-points, 2,304-point k-mesh for the density of states, spin-polarised): 86 s on 16 vCPUs (AMD EPYC)."]}}